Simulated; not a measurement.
{"series": "The ions of TiH2Fₙ, in the gas", "what_changes": "the number of F ligands, n", "about": "These values are gathered from the members' own records, and the series may have further members that aren't given here. A pair of members is compared in the methods that have both. The methods disagree on it if two put it in opposite orders, each by more than any stated margin, and it's otherwise too close to tell if one is within that margin. Signs are counted likewise. A percentage is null where the mean size is within the margin. Agreement between methods doesn't show that they're right.", "quantities": [{"quantity": "the vertical ionisation energy, in eV", "methods_and_checks": ["Single points in PySCF, in a triple-zeta basis with diffuse functions (quadruple zeta for CCSD(T)), on ωB97X-D3(BJ) structures, with a shared spin–orbit shift and, unless the value is vertical, zero-point energy. A member may never have been made. The check that follows covers only the members that are marked as within it. On 24 measured vertical ionisation energies of transition metals' compounds (d⁰ and d¹⁰ halides and oxides, metallocenes and two carbonyls), ωB97M-V is off by a mean of 0.22 eV (2.3%), which passes the limit of 5% that was set beforehand, as do its trends."], "members": [{"member": "TiH2", "ωB97M-V": 7.67, "PBE0-D3(BJ)": 7.71, "r²SCAN-D4": 7.73, "B2GP-PLYP-D3(BJ)": 7.75, "CCSD(T)": 7.68}, {"member": "TiH2F", "note": "In ωB97M-V, TiH2F slid away from the electronic state that it started in.", "ωB97M-V": 9.19, "PBE0-D3(BJ)": 9.13, "r²SCAN-D4": 8.92, "B2GP-PLYP-D3(BJ)": 9.17, "CCSD(T)": 9.1}, {"member": "TiH2F2", "ωB97M-V": 12.08, "PBE0-D3(BJ)": 11.86, "r²SCAN-D4": 11.68, "B2GP-PLYP-D3(BJ)": 11.97, "CCSD(T)": 11.96}], "agreement": {"margin": 0.05, "all methods": {"on_each_member's_sign": {"agree": 3, "disagree": 0}, "on_each_pair's_order": {"agree": 3, "disagree": 0}}, "PBE0-D3(BJ) against ωB97M-V": {"on_each_member's_sign": {"agree": 3, "disagree": 0}, "on_each_pair's_order": {"agree": 3, "disagree": 0}, "mean_difference": -0.08, "mean_absolute_difference_as_percent_of_the_mean_size": 1.1, "mean_absolute_difference_in_changes_between_members_as_percent_of_their_mean_size": 5.9}, "r²SCAN-D4 against ωB97M-V": {"on_each_member's_sign": {"agree": 3, "disagree": 0}, "on_each_pair's_order": {"agree": 3, "disagree": 0}, "mean_difference": -0.203, "mean_absolute_difference_as_percent_of_the_mean_size": 2.5, "mean_absolute_difference_in_changes_between_members_as_percent_of_their_mean_size": 10.4}, "B2GP-PLYP-D3(BJ) against ωB97M-V": {"on_each_member's_sign": {"agree": 3, "disagree": 0}, "on_each_pair's_order": {"agree": 3, "disagree": 0}, "mean_difference": -0.0167, "mean_absolute_difference_as_percent_of_the_mean_size": 0.7, "mean_absolute_difference_in_changes_between_members_as_percent_of_their_mean_size": 4.3}, "CCSD(T) against ωB97M-V": {"on_each_member's_sign": {"agree": 3, "disagree": 0}, "on_each_pair's_order": {"agree": 3, "disagree": 0}, "mean_difference": -0.0667, "mean_absolute_difference_as_percent_of_the_mean_size": 0.8, "mean_absolute_difference_in_changes_between_members_as_percent_of_their_mean_size": 2.9}}}, {"quantity": "the adiabatic ionisation energy, in eV", "methods_and_checks": ["Single points in PySCF, in a triple-zeta basis with diffuse functions (quadruple zeta for CCSD(T)), on ωB97X-D3(BJ) structures, with a shared spin–orbit shift and, unless the value is vertical, zero-point energy. A member may never have been made. Each ion has the lowest form that any start reached. Other isomers weren't searched for, and may lie lower. The check that follows covers only the members that are marked as within it. On 23 measured adiabatic ionisation energies of transition metals' compounds (small oxides, carbonyls, Cp compounds and three monofluorides), ωB97M-V is off by a mean of 0.22 eV (2.9%), which passes the limit of 5% that was set beforehand, as do its trends."], "members": [{"member": "TiH2", "note": "TiH2⁺ has 1 new H–H contact at a bonding distance (0.77 Å). So this value isn't comparable with an intact ion's.", "ωB97M-V": 6.9, "PBE0-D3(BJ)": 6.86, "r²SCAN-D4": 6.9, "B2GP-PLYP-D3(BJ)": 6.82, "CCSD(T)": 7.11}, {"member": "TiH2F", "note": "TiH2F⁺ has 1 new H–H contact at a bonding distance (0.77 Å). So this value isn't comparable with an intact ion's. In ωB97M-V, TiH2F slid away from the electronic state that it started in.", "ωB97M-V": 7.5, "PBE0-D3(BJ)": 7.47, "r²SCAN-D4": 7.61, "B2GP-PLYP-D3(BJ)": 7.47, "CCSD(T)": 7.69}, {"member": "TiH2F2", "note": "TiH2F2⁺ has 1 new H–H contact at a bonding distance (0.77 Å). So this value isn't comparable with an intact ion's.", "ωB97M-V": 8.06, "PBE0-D3(BJ)": 8.04, "r²SCAN-D4": 8.23, "B2GP-PLYP-D3(BJ)": 8.03, "CCSD(T)": 8.18}], "agreement": {"margin": 0.05, "all methods": {"on_each_member's_sign": {"agree": 3, "disagree": 0}, "on_each_pair's_order": {"agree": 3, "disagree": 0}}, "PBE0-D3(BJ) against ωB97M-V": {"on_each_member's_sign": {"agree": 3, "disagree": 0}, "on_each_pair's_order": {"agree": 3, "disagree": 0}, "mean_difference": -0.03, "mean_absolute_difference_as_percent_of_the_mean_size": 0.4, "mean_absolute_difference_in_changes_between_members_as_percent_of_their_mean_size": 1.7}, "r²SCAN-D4 against ωB97M-V": {"on_each_member's_sign": {"agree": 3, "disagree": 0}, "on_each_pair's_order": {"agree": 3, "disagree": 0}, "mean_difference": 0.0933, "mean_absolute_difference_as_percent_of_the_mean_size": 1.2, "mean_absolute_difference_in_changes_between_members_as_percent_of_their_mean_size": 14.7}, "B2GP-PLYP-D3(BJ) against ωB97M-V": {"on_each_member's_sign": {"agree": 3, "disagree": 0}, "on_each_pair's_order": {"agree": 3, "disagree": 0}, "mean_difference": -0.0467, "mean_absolute_difference_as_percent_of_the_mean_size": 0.6, "mean_absolute_difference_in_changes_between_members_as_percent_of_their_mean_size": 4.3}, "CCSD(T) against ωB97M-V": {"on_each_member's_sign": {"agree": 3, "disagree": 0}, "on_each_pair's_order": {"agree": 3, "disagree": 0}, "mean_difference": 0.173, "mean_absolute_difference_as_percent_of_the_mean_size": 2.3, "mean_absolute_difference_in_changes_between_members_as_percent_of_their_mean_size": 7.8}}}, {"quantity": "the adiabatic electron affinity, in eV", "methods_and_checks": ["Single points in PySCF, in a triple-zeta basis with diffuse functions (quadruple zeta for CCSD(T)), on ωB97X-D3(BJ) structures, with a shared spin–orbit shift and, unless the value is vertical, zero-point energy. A member may never have been made. Each ion has the lowest form that any start reached. Other isomers weren't searched for, and may lie lower. The check that follows covers only the members that are marked as within it. On 36 measured adiabatic electron affinities of transition metals' compounds (mostly oxides and carbonyls, with only two halides), ωB97M-V is off by a mean of 0.20 eV (9.8%), which passes the limit of 12% that was set beforehand, as do its trends."], "members": [{"member": "TiH2", "note": "It's within the check. The doublet of TiH2⁻ lies too close to its quartet to be sure of its spin.", "ωB97M-V": 0.54, "PBE0-D3(BJ)": 0.66, "r²SCAN-D4": 0.68, "B2GP-PLYP-D3(BJ)": 0.51, "CCSD(T)": 0.59}, {"member": "TiH2F", "note": "In ωB97M-V, TiH2F slid away from the electronic state that it started in.", "ωB97M-V": 1.17, "PBE0-D3(BJ)": 1.17, "r²SCAN-D4": 1.12, "B2GP-PLYP-D3(BJ)": 1.06, "CCSD(T)": 1.08}, {"member": "TiH2F2", "ωB97M-V": 1.83, "PBE0-D3(BJ)": 1.74, "r²SCAN-D4": 1.5, "B2GP-PLYP-D3(BJ)": 1.7, "CCSD(T)": 1.74}], "agreement": {"margin": 0.05, "all methods": {"on_each_member's_sign": {"agree": 3, "disagree": 0}, "on_each_pair's_order": {"agree": 3, "disagree": 0}}, "PBE0-D3(BJ) against ωB97M-V": {"on_each_member's_sign": {"agree": 3, "disagree": 0}, "on_each_pair's_order": {"agree": 3, "disagree": 0}, "mean_difference": 0.01, "mean_absolute_difference_as_percent_of_the_mean_size": 5.9, "mean_absolute_difference_in_changes_between_members_as_percent_of_their_mean_size": 16.3}, "r²SCAN-D4 against ωB97M-V": {"on_each_member's_sign": {"agree": 3, "disagree": 0}, "on_each_pair's_order": {"agree": 3, "disagree": 0}, "mean_difference": -0.08, "mean_absolute_difference_as_percent_of_the_mean_size": 14.7, "mean_absolute_difference_in_changes_between_members_as_percent_of_their_mean_size": 36.4}, "B2GP-PLYP-D3(BJ) against ωB97M-V": {"on_each_member's_sign": {"agree": 3, "disagree": 0}, "on_each_pair's_order": {"agree": 3, "disagree": 0}, "mean_difference": -0.09, "mean_absolute_difference_as_percent_of_the_mean_size": 7.6, "mean_absolute_difference_in_changes_between_members_as_percent_of_their_mean_size": 7.8}, "CCSD(T) against ωB97M-V": {"on_each_member's_sign": {"agree": 3, "disagree": 0}, "on_each_pair's_order": {"agree": 3, "disagree": 0}, "mean_difference": -0.0433, "mean_absolute_difference_as_percent_of_the_mean_size": 6.5, "mean_absolute_difference_in_changes_between_members_as_percent_of_their_mean_size": 10.9}}}, {"quantity": "the peak of the total cross section for ionisation by electrons, in Å²", "methods_and_checks": ["The binary-encounter-Bethe (BEB) model, on PySCF's Hartree–Fock orbitals with its threshold moved to DFT's ionisation energy, or on G₀W₀'s levels from ωB97X-D3(BJ). Both have core potentials beyond Ne. On 1 measured peak cross section of a transition metal's compound, BEB on Hartree–Fock's levels is off by 0.30 Å² (2.0%), but that is too few to judge."], "members": [{"member": "TiH2", "BEB on Hartree–Fock's levels": 5.47, "BEB on G₀W₀'s levels": 5.83}, {"member": "TiH2F", "note": "In ωB97M-V, TiH2F slid away from the electronic state that it started in.", "BEB on Hartree–Fock's levels": 5.44, "BEB on G₀W₀'s levels": 6.07}, {"member": "TiH2F2", "BEB on Hartree–Fock's levels": 5.65, "BEB on G₀W₀'s levels": 6.57}], "agreement": {"BEB on G₀W₀'s levels against BEB on Hartree–Fock's levels": {"on_each_member's_sign": {"agree": 3, "disagree": 0}, "on_each_pair's_order": {"agree": 2, "disagree": 1}, "mean_difference": 0.637, "mean_absolute_difference_as_percent_of_the_mean_size": 11.5, "mean_absolute_difference_in_changes_between_members_as_percent_of_their_mean_size": 266.7}}}, {"quantity": "the mean static electronic polarisability, in Å³", "methods_and_checks": ["ωB97M-V without its VV10 term, in PySCF, with all electrons in x2c-TZVPPall and diffuse functions. The polarisability is the electronic part alone, from the dipole in small static fields. The check that follows covers only the members that are marked as within it. On 16 measured polarisabilities (of hydrides, halides, three metallocenes and OsO4), ωB97M-V is off by a mean of 0.31 Å³ (3.6%), which passes the limit of 6% that was set beforehand, as do its trends."], "members": [{"member": "TiH2", "ωB97M-V": 8.72}, {"member": "TiH2F", "note": "In ωB97M-V, TiH2F slid away from the electronic state that it started in.", "ωB97M-V": 6.45}, {"member": "TiH2F2", "ωB97M-V": 5.83}]}]}